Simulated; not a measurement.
{"material": "amorphous As₃₆S₃₃Se₃₁", "nominal_atomic_percent": {"As": 36.0, "S": 33.0, "Se": 31.0}, "how_its_cells_were_made": "A learned potential (a NEP) cooled 6 melts of about 100 atoms (starting temperature 1200 K) at 0.7 K/ps, under 0.3 GPa, and another, PET-MAD, annealed them. VASP, in r²SCAN+rVV10 without spin, then relaxed each glass's atoms and volume at 0 K. The melts were cooled under a load, which was chosen to bring six trial glasses near their measured densities. So fast a quench leaves more disorder than a real glass has, and the composition may really crystallise or unmix.", "cell": "Number 1 of 6. One cell's values scatter about the glass's.", "atoms_in_the_cell": {"As": 36, "S": 33, "Se": 31}, "structure": {"method": "A learned potential's quench, last relaxed in r²SCAN+rVV10 by our DFT code.", "cubic_cell_side_angstrom": 14.016, "positions_angstrom": {"As": [[8.52, 2.47, 7.62], [9.11, 6.54, 4.74], [9.0, 11.69, 9.87], [7.13, 12.15, 4.82], [3.67, 13.89, 12.55], [4.37, 8.15, 3.19], [13.72, 13.68, 6.74], [3.53, 6.84, 7.41], [1.18, 4.5, 5.39], [0.43, 9.89, 2.11], [5.97, 2.07, 10.61], [7.98, 7.5, 12.22], [3.64, 11.3, 2.7], [11.5, 6.96, 7.28], [13.4, 1.94, 4.13], [10.49, 0.85, 9.83], [6.64, 8.23, 8.24], [4.67, 0.74, 5.94], [2.76, 10.74, 12.99], [3.62, 3.82, 9.25], [3.01, 12.6, 8.34], [7.36, 9.39, 1.35], [12.77, 4.61, 10.97], [7.45, 4.94, 9.76], [7.29, 4.12, 2.31], [2.4, 8.36, 10.27], [6.35, 0.79, 2.01], [11.63, 12.94, 12.43], [0.35, 5.77, 2.26], [9.67, 11.79, 2.61], [4.03, 3.7, 3.8], [11.04, 9.67, 11.65], [11.95, 1.33, 1.18], [13.47, 7.65, 13.79], [0.98, 3.83, 13.1], [10.21, 3.15, 4.76]], "S": [[10.48, 1.81, 6.69], [0.41, 9.56, 10.59], [4.51, 12.05, 13.63], [7.44, 12.29, 2.48], [8.26, 2.07, 2.34], [13.39, 8.05, 9.72], [6.84, 0.35, 5.32], [13.67, 11.09, 4.94], [12.65, 10.77, 3.22], [3.93, 12.65, 6.2], [3.37, 4.12, 5.94], [12.61, 7.17, 1.83], [8.32, 6.77, 8.76], [10.29, 0.71, 12.11], [0.96, 5.1, 11.22], [0.58, 12.97, 4.76], [8.07, 9.47, 7.0], [5.41, 2.73, 8.42], [4.92, 2.38, 1.04], [7.95, 5.26, 11.99], [12.71, 4.93, 7.67], [9.51, 4.84, 6.18], [4.17, 9.51, 1.37], [1.3, 1.31, 6.92], [13.53, 9.92, 0.04], [9.35, 3.71, 9.39], [1.6, 11.85, 1.89], [12.32, 13.24, 0.56], [0.69, 5.21, 7.51], [6.93, 0.21, 13.86], [4.15, 3.24, 11.39], [9.63, 9.54, 9.86], [12.33, 3.95, 4.34]], "Se": [[13.32, 2.3, 10.25], [13.25, 8.55, 7.49], [9.9, 11.32, 12.99], [2.35, 0.87, 8.79], [11.15, 12.61, 9.21], [7.61, 11.46, 7.85], [6.43, 2.33, 13.35], [9.52, 12.0, 5.04], [6.29, 4.13, 4.53], [9.43, 5.27, 2.7], [4.12, 9.68, 11.3], [3.13, 9.75, 4.5], [5.65, 7.13, 6.32], [11.4, 7.44, 4.93], [1.24, 6.67, 4.33], [5.15, 13.79, 10.62], [0.22, 1.89, 1.85], [7.15, 7.16, 0.44], [0.53, 1.63, 12.13], [2.96, 9.1, 8.04], [3.69, 1.29, 3.73], [8.14, 0.53, 9.06], [0.7, 11.95, 8.07], [6.7, 8.75, 3.56], [1.66, 6.94, 0.59], [1.8, 12.59, 11.74], [12.65, 4.33, 13.38], [11.46, 0.64, 3.5], [4.45, 6.13, 9.54], [10.39, 7.59, 12.63], [9.65, 9.37, 2.22]]}}, "density": {"method": "The volume that VASP's r²SCAN+rVV10 gave after the learned potential's quench.", "known_error": "It was about 4% under the measured density in 32 chalcogenide glasses and films.", "g_per_cm3": 3.74}, "thermal_conductivity": {"method": "Calculated by the harmonic theory of Allen and Feldman, in r²SCAN+rVV10 without spin, by our plane-wave PAW DFT code. That relaxed the cell's atoms again at its volume, to 0.003 eV/Å, and found its force constants by perturbation theory, at 300 eV and Γ. They were interpolated to 4×4×4 wavevectors, with the long-ranged forces of the Born charges. A mode's diffusivity sums its couplings to the others by the heat flux, and we gave that sum's delta function a Gaussian's standard deviation of 0.49 meV, which is four spacings of the lower half of the modes. The modes have Bose–Einstein statistics, and the structure is frozen at every temperature. Anharmonicity, the long free paths of sound waves, any electrons' heat and a film's interfaces are left out.", "known_error": "It usually reads low, and it failed its check on changes. For about 35 chalcogenide glasses and films at room temperature, it gave a median of about 0.75 of the measured value, and 0.6 to 1.15 for eight in ten. Most bulk selenides read about 0.7, as did Ge₂Sb₂Te₅, the best-measured film, while one laboratory's films and two Te-rich glasses mostly read high. It followed the changes among bulk Ge–Ga–Se glasses, but among like tellurides it did worse than assuming none. Other temperatures are unchecked, and many such glasses soften or crystallise below 600 K.", "at_300_k_w_per_m_k": 0.153, "along_x_y_and_z_at_300_k_w_per_m_k": [0.13, 0.157, 0.172], "by_temperature_w_per_m_k": {"100 K": 0.135, "150 K": 0.145, "200 K": 0.15, "250 K": 0.152, "300 K": 0.153, "400 K": 0.155, "500 K": 0.155, "600 K": 0.156}}, "dielectric_response": {"method": "Perturbation theory in r²SCAN+rVV10 by our DFT code, on one shifted k-point, with the ions' part from the harmonic modes at Γ. One soft mode can dominate that part in a cell.", "known_error": "These weren't checked against measurements, and defect levels in a quenched cell's gap can inflate them. In 99 chalcogenide cells the electronic constant was a median 6% above that of a method in VASP, and the static one 9%.", "electronic_dielectric_constant": 7.3, "static_dielectric_constant": 10.7, "mean_born_charges_e": {"As": 2.07, "S": -1.25, "Se": -1.07}}, "run_times": ["r²SCAN+rVV10 relaxation, perturbation theory with a field and Allen–Feldman sums in our DFT code (100 atoms): 858 s on 16 vCPUs (AMD EPYC)."]}